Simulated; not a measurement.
{"material": "amorphous Ti₅₃Ga₃₀Si₁₇ oxide", "nominal_atomic_percent": {"Ga": 10.53, "O": 64.91, "Si": 5.96, "Ti": 18.6}, "how_its_cells_were_made": "The learned potential PET-MAD-S 1.6 cooled 6 melts of about 98 atoms (starting temperature 3100 to 3600 K) at 68 to 78 K/ps, with its pressure corrected to DFT's, to 45% of their starting temperature, and then to 300 K in a few ps. VASP, in r²SCAN+rVV10 without spin, then relaxed each glass's atoms and volume at 0 K. Springs kept the hot anions from pairing. So fast a quench leaves more disorder than a real glass has, and the composition may really crystallise or unmix.", "cell": "Number 2 of 6. One cell's values scatter about the glass's.", "atoms_in_the_cell": {"Ga": 10, "O": 63, "Si": 6, "Ti": 18}, "structure": {"method": "A learned potential's quench, last relaxed in r²SCAN+rVV10 by our DFT code.", "cubic_cell_side_angstrom": 10.667, "positions_angstrom": {"Ga": [[1.1, 2.73, 0.74], [10.57, 5.39, 1.52], [5.31, 8.29, 8.2], [5.24, 5.7, 6.44], [3.35, 6.12, 9.47], [1.08, 10.49, 6.43], [2.85, 9.5, 8.95], [9.1, 8.32, 1.4], [7.42, 2.04, 10.0], [8.53, 0.52, 7.29]], "O": [[6.69, 0.66, 6.86], [4.57, 7.47, 1.72], [6.54, 5.6, 10.38], [5.37, 2.4, 2.38], [0.88, 4.49, 4.67], [4.15, 4.56, 2.58], [8.58, 7.86, 5.4], [0.32, 3.49, 2.23], [10.19, 2.22, 4.29], [0.22, 1.31, 0.04], [6.21, 8.47, 9.78], [9.46, 5.83, 3.24], [3.88, 9.55, 10.54], [2.29, 3.2, 8.53], [8.9, 0.01, 5.49], [3.49, 8.72, 4.04], [2.87, 2.35, 0.83], [9.29, 9.5, 10.59], [4.5, 3.22, 5.04], [10.59, 7.32, 0.87], [1.12, 9.12, 9.87], [0.74, 4.35, 10.57], [1.55, 9.13, 1.82], [8.56, 2.4, 6.53], [8.1, 9.16, 8.03], [6.22, 0.62, 9.41], [1.8, 5.97, 8.44], [4.42, 1.84, 7.84], [10.23, 3.88, 7.84], [6.07, 5.46, 4.69], [3.59, 7.73, 8.52], [7.45, 3.32, 4.1], [8.65, 0.76, 9.21], [7.6, 7.35, 1.29], [5.0, 10.21, 2.39], [6.2, 7.31, 6.98], [9.09, 9.17, 2.99], [8.91, 5.08, 5.58], [2.45, 7.12, 0.2], [0.47, 6.64, 6.48], [3.7, 4.97, 0.22], [7.76, 3.49, 8.99], [1.65, 5.81, 2.25], [6.54, 4.5, 7.16], [1.99, 9.05, 7.14], [6.91, 10.02, 0.93], [0.84, 7.51, 4.15], [2.2, 0.58, 8.91], [4.6, 9.95, 7.81], [5.5, 3.03, 10.25], [2.24, 1.46, 6.49], [2.13, 2.31, 3.75], [6.2, 9.06, 4.43], [6.9, 5.02, 2.32], [8.97, 5.11, 0.66], [1.15, 10.36, 4.64], [7.45, 0.66, 3.63], [10.46, 0.19, 7.68], [8.61, 6.09, 7.97], [3.52, 6.37, 6.08], [7.7, 1.87, 1.09], [4.37, 0.39, 4.74], [4.61, 5.31, 8.34]], "Si": [[0.73, 3.15, 3.77], [1.28, 8.18, 0.54], [7.55, 5.76, 0.99], [2.8, 1.78, 8.03], [5.51, 0.63, 7.92], [4.79, 9.68, 3.93]], "Ti": [[6.6, 0.9, 2.09], [2.17, 7.16, 6.94], [7.89, 5.14, 4.03], [5.18, 8.94, 0.85], [3.3, 6.08, 1.73], [1.7, 8.97, 3.65], [8.07, 7.56, 7.12], [8.52, 1.86, 4.8], [4.31, 3.31, 1.0], [3.36, 1.83, 4.97], [7.57, 9.8, 9.85], [8.05, 9.41, 4.4], [0.93, 4.39, 8.77], [10.56, 0.02, 9.61], [8.47, 4.28, 7.34], [6.05, 4.42, 9.12], [5.49, 3.91, 3.66], [10.6, 6.04, 4.85]]}}, "density": {"method": "The volume that VASP's r²SCAN+rVV10 gave after the learned potential's quench.", "known_error": "It was 4% from the measured density (root mean square) in 45 oxide glasses and dense films.", "g_per_cm3": 3.74}, "thermal_conductivity": {"method": "Calculated by the harmonic theory of Allen and Feldman, in r²SCAN+rVV10 without spin, by our plane-wave PAW DFT code. That relaxed the cell's atoms again at its volume, to 0.003 eV/Å, and found its force constants by perturbation theory, at 500 eV and Γ. They were interpolated to 4×4×4 wavevectors, with the long-ranged forces of the Born charges. A mode's diffusivity sums its couplings to the others by the heat flux, and we gave that sum's delta function a Gaussian's standard deviation of 1.3 meV, which is four spacings of the lower half of the modes. The modes have Bose–Einstein statistics, and the structure is frozen at every temperature. Anharmonicity, the long free paths of sound waves, any electrons' heat and a film's interfaces are left out.", "known_error": "It usually reads low, and it failed its check on films. For about 55 bulk oxide glasses at room temperature, it gave a median 0.8 of the measured value, and 0.65 to 1.1 for eight in ten. About a quarter of those were measured as diffusivities, which we multiplied by our own heat capacities. For 19 oxide and nitride films the median was 0.8 too, but that range was 0.5 to 1.6, and it predicted the changes between one laboratory's films no better than assuming none. In–Zn and In–Ga–Zn oxides read 0.45 to 0.75, and no oxide of Hf or Zr could be checked. Other temperatures are nearly unchecked, and the cold values can be much lower still, as Si₃N₄'s was at 100 K.", "at_300_k_w_per_m_k": 0.886, "along_x_y_and_z_at_300_k_w_per_m_k": [0.936, 0.863, 0.858], "by_temperature_w_per_m_k": {"100 K": 0.43, "150 K": 0.603, "200 K": 0.727, "250 K": 0.818, "300 K": 0.886, "400 K": 0.976, "500 K": 1.03, "600 K": 1.06}}, "dielectric_response": {"method": "Perturbation theory in r²SCAN+rVV10 by our DFT code, on a shifted 2×2×2 mesh, with the ions' part from the harmonic modes at Γ. One soft mode can dominate that part in a cell.", "known_error": "These weren't themselves checked against measurements. In 356 oxide cells both constants were a median 2% above those of a method in VASP, whose static constant erred by about 25% against measured oxides. That one was 1.6 to 1.8 times too high for five of nine films with much La or Zr, and only 0.4 to 0.6 of the four highest measured constants, those of Nb₂O₅, SrTa₂O₆, LaLuO₃ and a bismuth borate.", "electronic_dielectric_constant": 3.93, "static_dielectric_constant": 14.1, "mean_born_charges_e": {"Ga": 3.32, "O": -2.2, "Si": 3.78, "Ti": 4.58}}, "run_times": ["r²SCAN+rVV10 relaxation, perturbation theory with a field and Allen–Feldman sums in our DFT code (97 atoms): 454 s on 16 vCPUs (AMD EPYC)."]}